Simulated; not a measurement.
{"formula": "Ba2ZrRuO6", "space_group": "Fm-3m", "property": "dilute substitutional solute", "of": {"solute": "Cr"}, "method": {"name": "r²SCAN supercell, relaxed in a fixed cell and corrected for its strain", "program": "dft", "known_error": "In pure non-magnetic metals, plain r²SCAN missed 22 measured heats of solution by 0.13 eV on average and up to 0.5, 32 changes of volume by 0.6 Å³ and up to 3.8, with transition metals' the worst, and 18 bindings with a vacancy by 0.07 eV and up to 0.2, and all three heats at saturation were 0.3 to 0.7 eV too high; no compound was checked; no magnet was checked in this functional."}, "notes": ["The remaining notes are on the crystal's structure and ground state.", "Without a U, r²SCAN can turn an insulating oxide or halide with moments into a metal.", "r²SCAN can give a metal moments that are too large, or that the real one lacks, and can choose the wrong order."], "caution": "Some of these results are doubtful; see the notes after them.", "values": {"replaces": "Ru", "heat_of_solution_from_its_element_eV": -5.27, "chemical_potential_of_the_replaced_atom_for_that_heat_from_its_element_eV": -1.92, "heat_of_solution_at_saturation_eV": 0.18, "change_of_volume_Å3_per_solute_atom": -2.1, "solute_moment_μB": -2.4}, "structure": {"cell": {"a": 8.195}, "sites": [["Ba", "8c", 0.25, 0.25, 0.25], ["Zr", "4a", 0, 0, 0], ["Ru", "4b", 0.5, 0.5, 0.5], ["O", "24e", 0.2554, 0, 0]], "relaxed_in": "r²SCAN", "starting_structure": "a calculated one from the Alexandria database"}, "ground_state": {"method": "r²SCAN", "program": "dft", "energy_above_hull_meV_per_atom": 0, "magnetic_order": "ferromagnetic"}, "notes_on_the_results": {"notes": ["One atom of Cr took the place of one of Ru or Zr or Ba or O in a ferromagnetic supercell of 60 atoms that repeats every 10.0 Å, and the atoms were relaxed in the fixed cell. Each of four unlike sites was calculated.", "Its heat of solution on Ru is −5.27 eV, counted from antiferromagnetic bcc Cr (space group Im-3m), so dissolving it gives off heat. That is for the growth of the host that favours the solute most, with a chemical potential, counted from the element at 0 K, of −1.92 eV for Ru, in equilibrium with O₂ gas at 1000 K and 1 bar, solid BaZrO₃ from the Materials Project, solid Ba₄ZrRu₃O₁₂ from the Materials Project and solid Ba₅Ru₃O₁₂ (structure by analogy). The heat would be −4.97 eV on Zr, −0.44 eV on Ba and 5.45 eV on O, in the growth that favours each. So those differences needn't be site preferences. The Cr prefers the site of Ru to that of Zr by 0.30 eV where the host is grown poorest in Ru or Zr or Ba or O. At saturation the heat on Ru is 0.18 eV, with chemical potentials, counted from the elements at 0 K, of −3.54 eV for Cr and 0.00 eV for Ru, in equilibrium with solid BaZrO₃ from the Materials Project, solid Ba₄ZrRu₃O₁₂ from the Materials Project and solid Ba₂CrRuO₆ from our own calculations. That heat depends on how stable solid Ba₂CrRuO₆ really is, for which only a predicted structure was used. The higher the heat at saturation, the less dissolves. r²SCAN puts the magnetic metal Cr too low in energy beside many of its compounds, so a heat that is counted from it may be some tenths of an eV too high, above all where the solute loses its moment.", "With the Cr on Ru, relaxing moves the nearest atoms: 6 O by 0.01 Å outwards. The Cr stays on the site, and as nearest neighbours has 6 O at 2.02 Å. By the cell's stress and the host's bulk modulus, each atom of Cr would shrink the crystal by 2.1 Å³, or 15% of a mean atom's volume. The Cr has a moment of 2.35 μB, against the host's. It changes the crystal's net moment by −4.00 μB.", "On Zr the Cr would change the volume by −9.9 Å³, has a moment of 2.32 μB against the host's, and has 6 O at 2.05 Å. On Ba it would change the volume by −1.1 Å³, ends 1.12 Å off the site, has a moment of 2.38 μB against the host's, and has 5 O at 1.88 to 2.10 Å.", "With the Cr on O, a check fails. It changes the moments of atoms over 5.0 Å away by up to 0.4 μB, so the supercell has left the crystal's magnetic state. That bears only on a much dearer site's figure.", "No site between the atoms was calculated. Each cell was relaxed again after the Cr had been pushed 0.3 Å off its place, so that no symmetry could hold it. That gained no more than 0.02 eV. A lower form may still have been missed. Zero-point motion and the entropy of vibrations are left out.", "The remaining notes are on the crystal's structure and ground state.", "The Ru ions lie on a symmetry axis and, by a rough count from the net moment, may have their d level partly filled. Uniform strains that split it led to no clearly lower state, but no run started from a Jahn–Teller distortion that alternates from ion to ion. So r²SCAN could have missed a gap that needs such a distortion, or an order of the orbitals or charges.", "The ground state leaves out spin–orbit coupling, which is strong on Ru, and can change or remove the moments, and with them the order and any gap."]}, "run_times": {"this_property": ["Choice of a supercell: 2 s on 16 vCPUs (Intel Xeon).", "r²SCAN single point, 3 runs (10 atoms, 1,152 k-points, spin-polarised): 2.4 to 3.2 min each on 4 vCPUs (Intel Xeon), summing to 8.1 min.", "r²SCAN single point, 12 runs (60 atoms, spin-polarised): from 30 s (3×3×3 k-mesh) to 8.6 min (192 k-points) on 16 vCPUs, summing to 34 min.", "r²SCAN relaxation in a fixed cell, 13 runs (60 atoms, 3×3×3 k-mesh, spin-polarised): from 59 s (5 steps) to 8.0 min (23 steps) on 16 vCPUs, summing to 44 min.", "Together these used 21 vCPU-hours.", "Its runs, timed or not, include those on the perfect crystal, but not any shared ones behind its elements' energies and its competing phases."]}}